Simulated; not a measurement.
{"formula": "RbCeTeSe", "space_group": "R3m", "property": "refractive index and optical absorption", "method": {"name": "r²SCAN+rVV10 by independent particles, moved to HSE06's gap, without excitons, local fields, phonons or spin–orbit coupling", "program": "dft", "known_error": "We have no test on magnets, and in our tests on 54 other crystals with direct gaps over 1.2 eV, it missed the refractive index measured below the gap by 3% on average."}, "notes": ["Spin–orbit coupling, which is left out, splits a partly filled f shell, and may change the gap and this spectrum markedly.", "The onsets share the error of HSE06's gap. We have no test on such magnets, and in our tests on 44 magnetic insulators of 3d metals HSE06 missed the measured gap by 0.7 eV on average.", "The remaining notes are on the crystal's structure and ground state.", "r²SCAN leaves the 4f electron of trivalent Ce at the Fermi level, which can make an insulator a metal. A partly filled 4f shell has several states in r²SCAN, and a calculation can end in one that is up to 0.1 eV per atom above the lowest.", "r²SCAN+rVV10 can choose the wrong magnetic order, or give one to a crystal that really has none."], "caution": "Some of these results are doubtful; see the notes after them.", "values": {"refractive_index_at_long_wavelengths": 2.21, "electronic_permittivity": 4.87, "refractive_index_at_589_nm": 2.33, "refractive_index_at_589_nm_by_polarisation": {"across c": 2.37, "along c": 2.22}, "birefringence_at_long_wavelengths": 0.113, "birefringence_at_589_nm": 0.151, "abbe_number": null, "onset_of_direct_absorption_at_1_per_μm_eV": 2.53, "onset_above_band_gap_eV": 0.12, "onset_of_direct_absorption_at_10_per_μm_eV": 3.89, "direct_absorption_at_589_nm_per_μm": 0, "efficiency_of_an_ideal_solar_cell_0.5_μm_thick_by_direct_absorption_percent": 7.2}, "structure": {"cell": {"a": 4.523, "c": 24.492}, "sites": [["Rb", "3a", 0, 0, 0], ["Ce", "3a", 0, 0, 0.49], ["Te", "3a", 0, 0, 0.2319], ["Se", "3a", 0, 0, 0.7616]], "relaxed_in": "r²SCAN+rVV10", "starting_structure": "a calculated one from the Open Quantum Materials Database"}, "ground_state": {"method": "r²SCAN+rVV10", "program": "dft", "energy_above_hull_meV_per_atom": 11, "magnetic_order": "antiferromagnetic", "kind_of_order_is_decided_in_this_method": false}, "notes_on_the_results": {"notes": ["Every transition is moved up by 1.42 eV, which makes the least direct gap 2.42 eV, as in HSE06. That is also its band gap, to within 0.02 eV.", "The transition across r²SCAN+rVV10's least direct gap is forbidden or nearly so: its Kane energy 2|p|²/m is under 0.01 eV. No transition at that point up to 3.0 eV higher has a mean Kane energy of 1 eV.", "Some polarisation reaches 1 per μm at 2.44 eV, but from 2.62 to 2.84 eV none does, and only at 3.03 eV do they all. By axis, it is first reached at 2.51 eV across c and 3.03 eV along c. In between, the strongest absorption falls back to 0.67 per μm, at 2.66 eV.", "Up to 9 eV, the mean ε₂, smoothed by 0.1 eV, has peaks of 0.18 at 3.0 eV, 6.8 at 4.6 eV and 8.1 at 7.3 eV.", "The mean index rises by 0.0969 from 656 to 486 nm, for an Abbe number of 13.7, which doesn't count, since the crystal absorbs at or near those wavelengths.", "Sunlight (AM1.5G) offers 7.4 mA/cm² above the band gap of 2.41 eV, of which a film 500 nm thick on a mirror, with no reflection at its front, absorbs 3.7. With only the radiative loss of a perfect absorber with that gap, a film's efficiency would be 7.2%. That is as uncertain as the absorption near the edge.", "The shift exceeds the gap that it corrects, so the strength of the absorption near the edge is uncertain. Where that absorption is strong, the index is uncertain too, even at long wavelengths. In a magnet one shift for all transitions is crude, and those within an ion's own shell, which colour many such crystals, are missing. If p, d or f levels of Te form a band edge, spin–orbit coupling mixes them, which can brighten a weak or forbidden transition, though not one that parity forbids, and can shrink the spread between polarisations. r²SCAN+rVV10 misplaces the f levels of Ce, so the transitions from or to them are unreliable.", "The order of its spins splits polarisations that the given structure makes alike, so the spread of the onsets is unsure, and the birefringence may owe something to that order.", "A weaker band lies below the main absorption, and the onset at 1 per μm may be either's.", "The remaining notes are on the crystal's structure and ground state.", "The magnetic order is undecided, since the lowest states are too close to rank with confidence.", "Beside the open 4f shell of trivalent Ce, the gap in r²SCAN+rVV10 usually opens at the 4f levels, and one of this size was typically a third of HSE06's in our tests."]}, "run_times": {"this_property": ["HSE06 single point with band energies (8 atoms, 45 k-points, bands at 9 k-points, spin-polarised): 13 min on 16 vCPUs (Intel Xeon).", "r²SCAN+rVV10 single point with independent-particle optics, 2 runs (8 atoms, 128 k-points, spin-polarised): 2.5 min (1 k-point for the optics, 39 empty bands) and 9.7 min (74 empty bands, k·p interpolation between the k-points) on 16 vCPUs.", "Together these used 6.6 vCPU-hours."]}}